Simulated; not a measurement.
{"title": "On amorphous HfF₄, one Hf atom takes 2 acac in exchange for the surface's halide", "sort": "ligand exchange", "process": "A model of a step in thermal atomic layer etching. Materials and reagents are varied systematically, so this pair needn't be a known or workable etch.", "surface": "amorphous HfF₄. The reacting atom is one of the top Hf atoms, chosen for its low coordination. It starts with 6 F as neighbours, of which 2 F are terminal.", "notation": "Each energy is that of its equation's right side less the left, so it's negative where energy is released. What isn't in square brackets is a gas. acac is acetylacetonate.", "series": [{"series": "On fluorides and fluorinated surfaces, a metal atom takes 2 acac in exchange for the surface's halide", "what_changes": "the surface", "here": "amorphous HfF₄"}, {"series": "On surfaces of HfF₄, a metal atom takes 2 acac in exchange for the surface's halide", "what_changes": "the face or the site", "here": "amorphous HfF₄"}, {"series": "On amorphous HfF₄, one Hf atom takes 2 of an anionic ligand in exchange for the surface's halide", "what_changes": "the ligand", "here": "acac"}, {"series": "On amorphous HfF₄, one Hf atom takes one acac after another", "what_changes": "their number", "here": 2}], "method": {"slab": "The slab is the lowest of 16 melts that were quenched within about 25 ps by the learned potential PET-MAD with D3(BJ). Both its sides were relaxed in r²SCAN+rVV10 before its lowest atoms were held. For this record DFT relaxed all but the 41 held atoms of the slab's 105 (Hf₂₁F₈₄), in a periodic cell of 11.80 by 11.80 Å at 90° (1.39 nm²) that is 30 Å high.", "dft": "Plane-wave PAW DFT in our DFT code, with a cutoff of 570 eV (around which the plane waves fade out), the Γ point alone, Gaussian smearing of 0.02 eV and a dipole correction. Each gas is one molecule in a box, at the same cutoff. Structures were converged on r²SCAN+rVV10's own forces, to 0.03 eV/Å unless a doubt says otherwise, by our optimiser, in which a learned potential only chooses the next point. Each energy is then a single point with a search for lower electronic states, magnetic ones included. The values in HSE06-D3(BJ), rev-vdW-DF2, RPBE and ωB97M-V are such single points on r²SCAN+rVV10's structures, and not those methods' own minima or saddles. RPBE has no dispersion term, so can put a state that dispersion binds, as it does a large adsorbed molecule, far too high.", "search": "Each changed surface was searched with the potential PET-MAD-S 1.6, learned from r²SCAN without spin, with D3(BJ) added, in 144 to 528 relaxations from random starts, short hot dynamics, ligands placed anew and hops of anions. Only forms in which every ligand is whole and bonded to the reacting atom, and no other metal atom has moved by over 1.6 Å, were counted. Those counts include a deeper search, from new starts and with more moves of anions, for the surface with 2 acac on its Hf atom and 2 F fewer and the surface without its Hf atom and 4 F. Molecules' shapes and spins were searched with the learned potential OrbMol-v2. DFT relaxed the lowest one or few of each, and its own lowest is given. A lower form may exist."}, "known_errors": ["This sort missed our check against the temperatures at which chlorosilanes and TiCl₄ begin to etch fluoride powders, which tests only an order. Over 17 cases, the energy of an atom's whole removal from one flat face in r²SCAN+rVV10 put 28 of 38 like pairs (74%) in the measured order, where the mark was 75% and chance gives 50%. Those cases rest on seven slabs, and no other ligand or sort of surface was tested.", "A search with twice the effort and another seed led DFT to a form of one of the changed surfaces over 0.1 eV lower in 11 of 46 repeated cases (by up to 1.33 eV). Those repeats were made without any deeper search. On halides, slabs with 1.5 to 2.1 times the atoms changed 12 cases' energies by 0.076 eV on average (2.1% of their mean size), and by at most 0.22. VASP, on the same structures and where it found the same total moments, changed 26 cases' energies by 0.035 eV on average (1.3% of their mean size), and by at most 0.18. A finer k-mesh changed 24 cases' energies by 0.007 eV on average (0.2% of their mean size), and by at most 0.08.", "With two or more ligands on the atom, one search alone can miss a far lower form. ", "Molecules and crystals passed our check of the changes between like cases, against measured or tabulated enthalpies, which include the vibrations that these energies lack. r²SCAN+rVV10's mean errors, with their shares of the enthalpies' mean size, were 0.17 eV (5%) for 19 sublimations of halides, 0.10 eV (9%) for 13 gaseous dimers and adducts, 0.31 eV (33%) for 9 gas reactions that each exchange two to four F for Cl (half of it from InF₃ alone) and 0.33 eV (35%) for 4 reactions that form gaseous acetylacetonates. In the first two groups its values mostly lie above the enthalpies. On r²SCAN+rVV10's structures the four shares were 4, 8, 50 and 52% in HSE06-D3(BJ); 11, 10, 39 and 46% in rev-vdW-DF2; 43, 42, 41 and 53% in RPBE; 4, 5, 35 and 24% in ωB97M-V.", "Energies are electronic ones, extrapolated to no smearing, with no zero-point, thermal or entropy terms and no spin–orbit coupling. They hold for this slab and coverage, and the slab's size wasn't varied for this case.", "These are differences between minima. No barrier was calculated, nor any decomposition of the ligands, and each gas is the one written molecule, though some would condense or form larger ones."], "doubts": ["An amorphous surface has many unlike sites, and this is one site of one small model."], "values": [{"quantity": "energy to take up the last ligand from its acid", "definition": "[the surface with 1 acac on its Hf atom and 1 F fewer] + Hacac → [the surface with 2 acac on its Hf atom and 2 F fewer] + HF", "eV": {"r²SCAN+rVV10": -0.29, "HSE06-D3(BJ)": -0.22, "rev-vdW-DF2": -0.08, "RPBE": 1.3, "ωB97M-V": -0.5}, "agreement": "The 4 methods with dispersion agree on the sign, and span 0.42 eV, or 145% of r²SCAN+rVV10's value. RPBE, without dispersion, has the opposite sign to r²SCAN+rVV10."}, {"quantity": "energy for the atom to leave with its ligands", "definition": "[the surface with 2 acac on its Hf atom and 2 F fewer] → [the surface without its Hf atom and 4 F] + HfF₂(acac)₂", "eV": {"r²SCAN+rVV10": 3.63, "HSE06-D3(BJ)": 3.38, "rev-vdW-DF2": 2.74, "ωB97M-V": 3.8}}, {"quantity": "energy for the atom to leave as its plain halide", "definition": "[the starting surface] → [the surface without its Hf atom and 4 F] + HfF₄", "eV": {"r²SCAN+rVV10": 3.0, "HSE06-D3(BJ)": 2.72, "rev-vdW-DF2": 2.23, "ωB97M-V": 3.05}}, {"quantity": "energy of the whole removal from this site", "definition": "[the starting surface] + 2 Hacac → [the surface without its Hf atom and 4 F] + HfF₂(acac)₂ + 2 HF", "eV": {"r²SCAN+rVV10": 2.42, "HSE06-D3(BJ)": 2.17, "rev-vdW-DF2": 1.88, "ωB97M-V": 2.3}}, {"quantity": "energy to take up the last ligand from another reagent", "definition": "[the surface with 1 acac on its Hf atom and 1 F fewer] + Sn(acac)₂ → [the surface with 2 acac on its Hf atom and 2 F fewer] + SnF(acac)", "eV": {"r²SCAN+rVV10": -0.52, "HSE06-D3(BJ)": -0.45, "rev-vdW-DF2": -0.34, "RPBE": 0.73, "ωB97M-V": -0.64}, "agreement": "The 4 methods with dispersion agree on the sign, and span 0.30 eV, or 58% of r²SCAN+rVV10's value. RPBE, without dispersion, has the opposite sign to r²SCAN+rVV10."}, {"quantity": "energy of the whole removal from this site by that reagent", "definition": "[the starting surface] + 2 Sn(acac)₂ → [the surface without its Hf atom and 4 F] + HfF₂(acac)₂ + 2 SnF(acac)", "eV": {"r²SCAN+rVV10": 1.96, "HSE06-D3(BJ)": 1.71, "rev-vdW-DF2": 1.35, "ωB97M-V": 2.0}}], "notes": ["In the search for the surface with 2 acac on its Hf atom and 2 F fewer, the learned potential met a form 0.16 eV below its own lowest, in which a ligand was no longer bonded to the reacting atom, and which DFT didn't calculate. That form was passed over, so the state may be metastable."], "states": {"about": "All of these are r²SCAN+rVV10's, unless a key names another method. An atom's number is its place in the cell, and a bonded neighbour is any atom within about 1.3 times the sum of the covalent radii. A slab's gap and edges are those of the whole thin slab at its k-points, surface states and underside included, so they aren't the material's own. Where a molecule has no bound empty level, its LUMO is a state of its box. The dipole is the whole cell's, and is positive where its positive end is on top. Numbers differ from state to state. Positions are those of the reacting atom, its ligands and their bonded neighbours, or of the atoms around a vacancy, with the vacuum along +z.", "each": [{"state": "the starting surface", "formula": "Hf₂₁F₈₄", "bonded_neighbours_Å": {"Hf101": "F58 1.88, F29 1.88, F81 2.06, F43 2.08, F40 2.08, F64 2.14"}, "bonds_that_tie_it_to_the_surface_Å": {"Hf101": [2.06, 2.08, 2.08, 2.14]}, "bader_charges_e": {"Hf101": 2.89}, "gap_eV": {"r²SCAN+rVV10": 6.51, "HSE06-D3(BJ)": 8.09}, "band_edges_from_the_vacuum_eV": {"r²SCAN+rVV10": {"highest_filled": -10.42, "lowest_empty": -3.9}, "HSE06-D3(BJ)": {"highest_filled": -11.54, "lowest_empty": -3.45}}, "dipole_e_Å": 0.31, "positions_Å": "F29 11.54 6.23 16.30; F40 10.16 8.56 15.70; F43 10.86 7.35 13.63; F58 8.60 5.91 16.45; F64 8.46 6.97 13.86; F81 10.44 4.86 14.20; Hf101 9.96 6.53 15.32"}, {"state": "the surface with 1 acac on its Hf atom and 1 F fewer", "formula": "Hf₂₁C₅H₇O₂F₈₃", "other_starts_relaxed_by_dft_lie_higher_by_eV": [0.0, 0.0, 0.03], "bonded_neighbours_Å": {"Hf100": "F29 1.89, F80 2.12, F43 2.13, F63 2.18, F40 2.19, O111 2.04, O105 2.06"}, "bonds_that_tie_it_to_the_surface_Å": {"Hf100": [2.12, 2.13, 2.18, 2.19]}, "ligands'_bonds_to_metal_atoms_Å": ["acac: O105–Hf100 2.06, O111–Hf100 2.04"], "rise_from_its_starting_place_Å": 0.1, "bader_charges_e": {"Hf100": 2.86, "O105": -1.24, "O111": -1.24, "sum over the ligands": -0.55}, "gap_eV": {"r²SCAN+rVV10": 3.74, "HSE06-D3(BJ)": 4.58}, "dipole_e_Å": 1.11}, {"state": "the surface with 2 acac on its Hf atom and 2 F fewer", "formula": "Hf₂₁C₁₀H₁₄O₄F₈₂", "other_starts_relaxed_by_dft_lie_higher_by_eV": [0.31, 0.31, 0.41], "bonded_neighbours_Å": {"Hf99": "O104 2.03, O118 2.05, O124 2.09, O110 2.13, F62 2.13, F56 2.14, F79 2.19"}, "bonds_that_tie_it_to_the_surface_Å": {"Hf99": [2.13, 2.14, 2.19]}, "ligands'_bonds_to_metal_atoms_Å": ["acac: O104–Hf99 2.03, O110–Hf99 2.13", "acac: O118–Hf99 2.05, O124–Hf99 2.09"], "rise_from_its_starting_place_Å": 0.37, "bader_charges_e": {"Hf99": 2.84, "O104": -1.24, "O110": -1.23, "O118": -1.24, "O124": -1.23, "sum over the ligands": -1.12}, "gap_eV": {"r²SCAN+rVV10": 3.61, "HSE06-D3(BJ)": 4.45}, "band_edges_from_the_vacuum_eV": {"r²SCAN+rVV10": {"highest_filled": -6.18, "lowest_empty": -2.56}, "HSE06-D3(BJ)": {"highest_filled": -6.66, "lowest_empty": -2.21}}, "dipole_e_Å": 1.58, "positions_Å": "F56 7.67 4.03 15.09; F62 8.55 6.54 13.82; F79 10.36 4.69 14.23; Hf99 9.00 5.61 15.68; O104 10.75 6.28 16.45; C105 11.84 5.75 16.92; C106 12.93 6.72 17.21; C107 11.96 4.40 17.18; C108 10.88 3.51 17.05; C109 11.07 2.07 17.40; O110 9.72 3.87 16.66; H111 12.59 7.39 18.00; H112 13.10 7.36 16.34; H113 13.85 6.23 17.51; H114 12.91 4.02 17.54; H115 11.63 1.96 18.32; H116 11.67 1.60 16.61; H117 10.11 1.56 17.46; O118 7.63 5.44 17.21; C119 7.16 6.20 18.12; C120 6.16 5.57 19.03; C121 7.53 7.54 18.25; C122 8.26 8.19 17.25; C123 8.67 9.61 17.41; O124 8.62 7.61 16.17; H125 5.92 6.20 19.88; H126 6.53 4.59 19.36; H127 5.26 5.39 18.44; H128 7.15 8.12 19.07; H129 9.70 9.63 17.77; H130 8.03 10.14 18.12; H131 8.67 10.12 16.45"}, {"state": "Hacac", "formula": "C₅H₈O₂", "bonded_neighbours_Å": {"H1": "O8 1.03"}, "bader_charges_e": {"H1": 0.65, "O8": -1.2}}, {"state": "HF", "formula": "HF", "bonded_neighbours_Å": {"H1": "F2 0.92"}, "bader_charges_e": {"H1": 0.72, "F2": -0.72}}, {"state": "the surface without its Hf atom and 4 F", "formula": "Hf₂₀F₈₀", "other_starts_relaxed_by_dft_lie_higher_by_eV": [0.06, 0.06, 0.12, 0.28], "bonded_neighbours_Å": {"F39": "Hf86 2.06, Hf93 2.19", "F60": "Hf91 1.89", "Hf86": "F40 1.87, F39 2.06, F75 2.07, F38 2.09, F29 2.10, F41 2.11, F4 2.19", "Hf85": "F17 2.03, F23 2.03, F69 2.04, F49 2.05, F10 2.07, F77 2.08, F63 2.14", "Hf91": "F60 1.89, F30 1.95, F72 2.06, F28 2.10, F66 2.12, F59 2.15, F26 2.18", "F54": "Hf88 1.89", "F77": "Hf85 2.08, Hf99 2.17", "Hf88": "F34 1.89, F54 1.89, F79 2.11, F19 2.13, F64 2.19, F72 2.19, F8 2.30"}, "gap_eV": {"r²SCAN+rVV10": 6.17, "HSE06-D3(BJ)": 7.77}, "dipole_e_Å": 0.2, "positions_Å": "F39 10.83 -3.71 14.05; F54 17.35 -6.09 15.37; F60 8.37 -4.95 13.74; F77 12.93 -8.37 13.70; Hf85 11.38 -7.84 12.42; Hf86 11.46 -1.85 14.67; Hf88 15.67 -5.58 14.66; Hf91 7.07 -4.49 12.45"}, {"state": "HfF₂(acac)₂", "formula": "HfC₁₀H₁₄O₄F₂", "bonded_neighbours_Å": {"Hf1": "F2 1.92, F3 1.92, O4 2.08, O24 2.08, O10 2.16, O18 2.16"}, "bader_charges_e": {"Hf1": 2.81, "F2": -0.72, "F3": -0.72, "O4": -1.26, "O10": -1.26, "O18": -1.26, "O24": -1.26}, "homo_lumo_gap_eV": {"r²SCAN+rVV10": 3.67, "HSE06-D3(BJ)": 4.49}, "positions_Å": "Hf1 9.68 7.57 11.35; F2 10.94 6.13 11.23; F3 8.15 6.63 12.02; O4 10.15 8.31 13.24; C5 10.85 9.28 13.69; C6 10.76 9.50 15.17; C7 11.67 10.09 12.90; C8 11.84 9.88 11.52; C9 12.80 10.74 10.75; O10 11.24 8.98 10.86; H11 11.38 10.32 15.51; H12 11.04 8.58 15.68; H13 9.72 9.70 15.43; H14 12.23 10.87 13.38; H15 13.56 10.11 10.31; H16 13.27 11.50 11.37; H17 12.26 11.22 9.93; O18 8.48 9.35 11.08; C19 8.05 9.97 10.06; C20 7.34 11.26 10.33; C21 8.20 9.51 8.75; C22 8.78 8.28 8.43; C23 8.85 7.81 7.02; O24 9.29 7.49 9.30; H25 7.02 11.76 9.42; H26 8.00 11.92 10.89; H27 6.48 11.06 10.96; H28 7.80 10.10 7.94; H29 8.40 8.51 6.32; H30 8.34 6.84 6.94; H31 9.89 7.64 6.75"}, {"state": "HfF₄", "formula": "HfF₄", "bonded_neighbours_Å": {"Hf1": "F5 1.89, F2 1.89, F4 1.89, F3 1.89"}, "bader_charges_e": {"Hf1": 2.78, "F5": -0.69}}, {"state": "Sn(acac)₂", "formula": "SnC₁₀H₁₄O₄", "bonded_neighbours_Å": {"Sn1": "O8 2.15, O22 2.15, O2 2.26, O16 2.26"}, "bader_charges_e": {"Sn1": 1.45, "O22": -1.25}}, {"state": "SnF(acac)", "formula": "SnC₅H₇O₂F", "bonded_neighbours_Å": {"Sn1": "F2 1.96, O9 2.13, O3 2.13"}, "bader_charges_e": {"Sn1": 1.44, "F2": -0.76, "O9": -1.25}}]}, "run_times": ["r²SCAN+rVV10 relaxation in our DFT code, with the learned potential PET-MAD choosing the steps, 19 runs (100 to 131 atoms): 50 to 429 s each on 16 vCPUs (AMD EPYC, Intel Xeon).", "r²SCAN+rVV10 single point in our DFT code, with a search for lower electronic states, 19 runs (100 to 131 atoms): 89 to 973 s each on 16 vCPUs (AMD EPYC, Intel Xeon).", "search for low forms with the learned potential PET-MAD and D3(BJ), 7 runs (100 to 131 atoms): 1,442 to 7,773 s each on 16 vCPUs (AMD EPYC, Intel Xeon).", "search for low forms with the learned potential PET-MAD and D3(BJ) (105 atoms): 1,984 s on 32 vCPUs (AMD EPYC).", "rev-vdW-DF2 single point in our DFT code, with a search for lower electronic states, 5 runs (100 to 131 atoms): 50 to 147 s each on 16 vCPUs (AMD EPYC, AMD EPYC 9755, Intel Xeon).", "RPBE single point in our DFT code, with a search for lower electronic states, 5 runs (100 to 131 atoms): 32 to 109 s each on 16 vCPUs (AMD EPYC, Intel Xeon).", "HSE06-D3(BJ) single point in our DFT code, with a search for lower electronic states (105 atoms): 20 s on one H200.", "ωB97M-V single point in our DFT code, with a search for lower electronic states (105 atoms): 47 s on one H200.", "HSE06-D3(BJ) single point in our DFT code, with a search for lower electronic states, 4 runs (100 to 131 atoms): 629 to 877 s each on 16 vCPUs (AMD EPYC, Intel Xeon).", "ωB97M-V single point in our DFT code, with a search for lower electronic states, 4 runs (100 to 131 atoms): 2,511 to 3,732 s each on 16 vCPUs (AMD EPYC, Intel Xeon).", "search for a molecule's low forms with the learned potential OrbMol-v2, 6 runs (2 to 31 atoms): 16 to 932 s each on 8 vCPUs (AMD EPYC, Intel Xeon).", "r²SCAN+rVV10 relaxation of a molecule in our DFT code, with the learned potential OrbMol-v2 choosing the steps, 6 runs (2 to 31 atoms): 12 to 823 s each on 16 vCPUs (AMD EPYC).", "r²SCAN+rVV10 single point of a molecule in our DFT code, with a search for lower electronic states, 4 runs (2 to 16 atoms): 32 to 57 s each on 8 vCPUs (AMD EPYC).", "rev-vdW-DF2 single point of a molecule in our DFT code, with a search for lower electronic states, 4 runs (2 to 16 atoms): 18 to 34 s each on 8 vCPUs (AMD EPYC).", "RPBE single point of a molecule in our DFT code, with a search for lower electronic states, 4 runs (2 to 16 atoms): 9 to 20 s each on 8 vCPUs (AMD EPYC).", "HSE06-D3(BJ) single point of a molecule in our DFT code, with a search for lower electronic states, 5 runs (5 to 31 atoms): 11 to 19 s each on one H200.", "ωB97M-V single point of a molecule in our DFT code, with a search for lower electronic states, 4 runs (15 to 31 atoms): 21 to 32 s each on one H200.", "HSE06-D3(BJ) single point of a molecule in our DFT code, with a search for lower electronic states (2 atoms): 19 s on 8 vCPUs (AMD EPYC).", "ωB97M-V single point of a molecule in our DFT code, with a search for lower electronic states (2 atoms): 66 s on 8 vCPUs (AMD EPYC).", "r²SCAN+rVV10 single point of a molecule in our DFT code, with a search for lower electronic states, 2 runs (29 to 31 atoms): 47 to 74 s each on 16 vCPUs (AMD EPYC).", "rev-vdW-DF2 single point of a molecule in our DFT code, with a search for lower electronic states, 2 runs (29 to 31 atoms): 32 to 45 s each on 16 vCPUs (AMD EPYC).", "RPBE single point of a molecule in our DFT code, with a search for lower electronic states, 2 runs (29 to 31 atoms): 17 to 28 s each on 16 vCPUs (AMD EPYC).", "ωB97M-V single point of a molecule in our DFT code, with a search for lower electronic states (5 atoms): 17 s on one H100."]}